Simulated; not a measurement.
{"formula": "C13H13NO4", "space_group": "P-1", "property": "electric field gradients and quadrupole couplings", "method": {"name": "r²SCAN+rVV10", "program": "dft", "known_error": "In our tests on 74 crystals, 83 quadrupole couplings of various elements lay typically 10% from the measured ones, and within 25% four times in five, though small ones can be far off."}, "notes": ["The gradients are for atoms at rest. Vzz is the tensor's principal value of largest size. A coupling is the size of eQVzz/h, for the isotope's tabulated quadrupole moment Q (Stone, IAEA, INDC(NDS)-0833, 2021). A site's number counts its element's sites in the structure's order.", "Our tests had no ²H, and no ¹⁴N in a molecule. Where water or a CH₃, NH₃ or NH₄ group turns, a measured coupling is an average, and can be far smaller.", "The remaining notes are on the crystal's structure and ground state.", "In a crystal of molecules, the gap in r²SCAN+rVV10 was typically 35 to 45% narrower than by G₀W₀ in our tests."], "caution": "Some of these results are doubtful; see the notes after them.", "values": {"sites": {"C1": {"Vzz_1e21_V_per_m2": 2.74, "asymmetry": 0.14}, "C2": {"Vzz_1e21_V_per_m2": -3.56, "asymmetry": 0.89}, "C3": {"Vzz_1e21_V_per_m2": 1.99, "asymmetry": 0.3}, "C4": {"Vzz_1e21_V_per_m2": -3.31, "asymmetry": 0.83}, "C5": {"Vzz_1e21_V_per_m2": -3.17, "asymmetry": 0.26}, "C6": {"Vzz_1e21_V_per_m2": 2.68, "asymmetry": 0.05}, "C7": {"Vzz_1e21_V_per_m2": -3.22, "asymmetry": 0.12}, "C8": {"Vzz_1e21_V_per_m2": 2.64, "asymmetry": 0.02}, "C9": {"Vzz_1e21_V_per_m2": 2.19, "asymmetry": 0.11}, "C10": {"Vzz_1e21_V_per_m2": 4.4, "asymmetry": 0.09}, "C11": {"Vzz_1e21_V_per_m2": 3.58, "asymmetry": 0.34}, "C12": {"Vzz_1e21_V_per_m2": 1.36, "asymmetry": 0.49}, "C13": {"Vzz_1e21_V_per_m2": 0.97, "asymmetry": 0.66}, "H1": {"Vzz_1e21_V_per_m2": 2.92, "asymmetry": 0.07, "isotope": "2H", "quadrupole_coupling_size_MHz": 0.201, "highest_NQR_line_MHz": 0.155}, "H2": {"Vzz_1e21_V_per_m2": 2.71, "asymmetry": 0.07, "isotope": "2H", "quadrupole_coupling_size_MHz": 0.187, "highest_NQR_line_MHz": 0.144}, "H3": {"Vzz_1e21_V_per_m2": 2.89, "asymmetry": 0.07, "isotope": "2H", "quadrupole_coupling_size_MHz": 0.2, "highest_NQR_line_MHz": 0.153}, "H4": {"Vzz_1e21_V_per_m2": 1.68, "asymmetry": 0.22, "isotope": "2H", "quadrupole_coupling_size_MHz": 0.116, "highest_NQR_line_MHz": 0.094}, "H5": {"Vzz_1e21_V_per_m2": 2.74, "asymmetry": 0.09, "isotope": "2H", "quadrupole_coupling_size_MHz": 0.189, "highest_NQR_line_MHz": 0.146}, "H6": {"Vzz_1e21_V_per_m2": 3.18, "asymmetry": 0.16, "isotope": "2H", "quadrupole_coupling_size_MHz": 0.22, "highest_NQR_line_MHz": 0.173}, "H7": {"Vzz_1e21_V_per_m2": 2.81, "asymmetry": 0.07, "isotope": "2H", "quadrupole_coupling_size_MHz": 0.194, "highest_NQR_line_MHz": 0.149}, "H8": {"Vzz_1e21_V_per_m2": 2.8, "asymmetry": 0.04, "isotope": "2H", "quadrupole_coupling_size_MHz": 0.193, "highest_NQR_line_MHz": 0.147}, "H9": {"Vzz_1e21_V_per_m2": 2.76, "asymmetry": 0.05, "isotope": "2H", "quadrupole_coupling_size_MHz": 0.19, "highest_NQR_line_MHz": 0.145}, "H10": {"Vzz_1e21_V_per_m2": 2.41, "asymmetry": 0.2, "isotope": "2H", "quadrupole_coupling_size_MHz": 0.167, "highest_NQR_line_MHz": 0.133}, "H11": {"Vzz_1e21_V_per_m2": 2.72, "asymmetry": 0.03, "isotope": "2H", "quadrupole_coupling_size_MHz": 0.188, "highest_NQR_line_MHz": 0.142}, "H12": {"Vzz_1e21_V_per_m2": 2.84, "asymmetry": 0.07, "isotope": "2H", "quadrupole_coupling_size_MHz": 0.197, "highest_NQR_line_MHz": 0.151}, "H13": {"Vzz_1e21_V_per_m2": 2.9, "asymmetry": 0.05, "isotope": "2H", "quadrupole_coupling_size_MHz": 0.201, "highest_NQR_line_MHz": 0.153}, "O1": {"Vzz_1e21_V_per_m2": 15.3, "asymmetry": 0.82, "isotope": "17O", "quadrupole_coupling_size_MHz": 9.46, "highest_NQR_line_MHz": 2.58}, "O2": {"Vzz_1e21_V_per_m2": 13.6, "asymmetry": 0.58, "isotope": "17O", "quadrupole_coupling_size_MHz": 8.44, "highest_NQR_line_MHz": 2.39}, "O3": {"Vzz_1e21_V_per_m2": -11.2, "asymmetry": 0.87, "isotope": "17O", "quadrupole_coupling_size_MHz": 6.96, "highest_NQR_line_MHz": 1.88}, "O4": {"Vzz_1e21_V_per_m2": -12.4, "asymmetry": 0.54, "isotope": "17O", "quadrupole_coupling_size_MHz": 7.69, "highest_NQR_line_MHz": 2.19}, "N": {"Vzz_1e21_V_per_m2": 2.3, "asymmetry": 0.74, "Vzz_axis": "at 89° to the line to its nearest atom, an H", "isotope": "14N", "quadrupole_coupling_size_MHz": 1.14, "highest_NQR_line_MHz": 1.06}}}, "structure": {"cell": {"a": 6.839, "b": 7.067, "c": 11.562, "alpha": 85.63, "beta": 78.61, "gamma": 83.3}, "sites": [["C", "2i", 0.0423, 0.3376, 0.1759], ["C", "2i", 0.0787, 0.84, 0.3522], ["C", "2i", 0.0755, 0.3243, 0.2905], ["C", "2i", 0.2095, 0.7601, 0.1567], ["C", "2i", 0.1915, 0.2667, 0.0839], ["C", "2i", 0.251, 0.7567, 0.3883], ["C", "2i", 0.2578, 0.2385, 0.3163], ["C", "2i", 0.3834, 0.674, 0.1886], ["C", "2i", 0.3744, 0.1857, 0.1085], ["C", "2i", 0.4081, 0.6722, 0.306], ["C", "2i", 0.3973, 0.9275, 0.7497], ["C", "2i", 0.4098, 0.1685, 0.2242], ["C", "2i", 0.4021, 0.4174, 0.6598], ["H", "2i", 0.039, 0.6215, 0.6375], ["H", "2i", 0.0506, 0.0936, 0.5896], ["H", "2i", 0.0989, 0.5982, 0.8452], ["H", "2i", 0.0699, 0.0891, 0.7875], ["H", "2i", 0.1799, 0.7673, 0.0678], ["H", "2i", 0.2259, 0.1755, 0.9267], ["H", "2i", 0.2648, 0.7626, 0.4797], ["H", "2i", 0.2737, 0.371, 0.7231], ["H", "2i", 0.3894, 0.3817, 0.5718], ["H", "2i", 0.4195, 0.1506, 0.4262], ["H", "2i", 0.3935, 0.5728, 0.6623], ["H", "2i", 0.5011, 0.6084, 0.1224], ["H", "2i", 0.4924, 0.1311, 0.0385], ["O", "2i", 0.1504, 0.2812, 0.9728], ["O", "2i", 0.2819, 0.2215, 0.4295], ["O", "2i", 0.2662, 0.9948, 0.8348], ["O", "2i", 0.3707, 0.9389, 0.6441], ["N", "2i", 0.0626, 0.8407, 0.2386]], "relaxed_in": "r²SCAN+rVV10", "starting_structure": "a measured one from the Crystallography Open Database"}, "ground_state": {"method": "r²SCAN+rVV10", "program": "dft", "energy_above_hull_meV_per_atom": 172, "magnetic_order": "none"}, "notes_on_the_results": {"notes": ["By Löwdin's projections, N's p orbital along the axis of Vzz holds 1.19 electrons, and the two across it 1.36 each on average. These counts move charge from anions to cations, so they compare only between sites with like neighbours, and to about 0.03 electron. In our tests an imbalance of under 0.2 electron followed the gradient poorly.", "Where the asymmetry is near 1, Vzz's sign and axis say little.", "The remaining notes are on the crystal's structure and ground state.", "Its volume ends 8% smaller than in the measured structure from which it began. The calculation leaves out thermal and zero-point expansion."]}, "run_times": {"this_property": ["r²SCAN+rVV10 single point with electric field gradients (62 atoms, 84 k-points): 35 s on 16 vCPUs (Intel Xeon).", "r²SCAN+rVV10 single point (62 atoms, 84 k-points): 24 s on 16 vCPUs (AMD EPYC).", "Together these used 16 vCPU-minutes."]}}